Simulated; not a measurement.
{"series": "A free film of a compound in the phase α (corundum, R-3c) with (01-12) faces, 8 layers of cations thick, at its crystal's own lattice, with 1 × (HF taken up) on each face of the cell", "what_changes": "the compound", "about": "These values are gathered from the members' own records, and the series may have further members that aren't given here. A pair of members is compared in the methods that have both. The methods disagree on it if two put it in opposite orders, each by more than any stated margin, and it's otherwise too close to tell if one is within that margin. Signs are counted likewise. A percentage is null where the mean size is within the margin. Agreement between methods doesn't show that they're right.", "quantities": [{"quantity": "the mean surface energy of its two faces, against free HF at 0 K, in J/m²", "methods_and_checks": ["Single points, in VASP unless another code is named, on r²SCAN+rVV10 structures that the learned potential PET-MAD searched, at 0 K with static nuclei. One-shot HSE06 is HSE06's energy and levels on r²SCAN+rVV10's orbitals, without self-consistency. It hasn't been checked against measurements. A search with twice the effort, from another seed, found a lower form, by over 0.02 J/m², in 3 of 34 films with an ending or moved ions that keep their phase. The largest gain was 0.09 J/m², or 8% of their mean surface energy. The records give the forms so found, but a film with no such start may have missed as much."], "members": [{"member": "Al2O3", "note": "It lies on another cut of the crystal than the one that breaks the fewest bonds, on which it ended higher or left its phase. Like films may lie on either cut, and a difference between them can be mainly due to that. The bare film that its change counts from lies on another cut of the crystal, so that change includes rearranging the film from one cut to the other.", "r²SCAN+rVV10": 0.585, "r²SCAN": 0.422, "PBEsol": 0.428, "LDA": 0.44, "one-shot HSE06": 0.432}, {"member": "Ga2O3", "note": "It lies on another cut of the crystal than the one that breaks the fewest bonds, on which it ended higher or left its phase. Like films may lie on either cut, and a difference between them can be mainly due to that. The bare film that its change counts from lies on another cut of the crystal, so that change includes rearranging the film from one cut to the other.", "r²SCAN+rVV10": 0.514, "r²SCAN": 0.31, "PBEsol": 0.293, "LDA": 0.372, "one-shot HSE06": 0.218}], "agreement": {"margin": 0.02, "all methods": {"on_each_member's_sign": {"agree": 2, "disagree": 0}, "on_each_pair's_order": {"agree": 1, "disagree": 0}}, "r²SCAN against r²SCAN+rVV10": {"on_each_member's_sign": {"agree": 2, "disagree": 0}, "on_each_pair's_order": {"agree": 1, "disagree": 0}, "mean_difference": -0.183, "mean_absolute_difference_as_percent_of_the_mean_size": 33.4, "mean_absolute_difference_in_changes_between_members_as_percent_of_their_mean_size": 57.7}, "PBEsol against r²SCAN+rVV10": {"on_each_member's_sign": {"agree": 2, "disagree": 0}, "on_each_pair's_order": {"agree": 1, "disagree": 0}, "mean_difference": -0.189, "mean_absolute_difference_as_percent_of_the_mean_size": 34.4, "mean_absolute_difference_in_changes_between_members_as_percent_of_their_mean_size": 90.1}, "LDA against r²SCAN+rVV10": {"on_each_member's_sign": {"agree": 2, "disagree": 0}, "on_each_pair's_order": {"agree": 1, "disagree": 0}, "mean_difference": -0.143, "mean_absolute_difference_as_percent_of_the_mean_size": 26.1, "mean_absolute_difference_in_changes_between_members_as_percent_of_their_mean_size": 4.2}, "one-shot HSE06 against r²SCAN+rVV10": {"on_each_member's_sign": {"agree": 2, "disagree": 0}, "on_each_pair's_order": {"agree": 1, "disagree": 0}, "mean_difference": -0.225, "mean_absolute_difference_as_percent_of_the_mean_size": 40.9, "mean_absolute_difference_in_changes_between_members_as_percent_of_their_mean_size": 201.4}}}, {"quantity": "the film's energy over the compound's usual crystal, against free HF at 0 K, in meV per cation", "methods_and_checks": ["Single points, in VASP unless another code is named, on r²SCAN+rVV10 structures that the learned potential PET-MAD searched, at 0 K with static nuclei. One-shot HSE06 is HSE06's energy and levels on r²SCAN+rVV10's orbitals, without self-consistency. It hasn't been checked against measurements. A search with twice the effort, from another seed, found a lower form, by over 0.02 J/m², in 3 of 34 films with an ending or moved ions that keep their phase. The largest gain was 0.09 J/m², or 8% of their mean surface energy. The records give the forms so found, but a film with no such start may have missed as much."], "members": [{"member": "Al2O3", "note": "It lies on another cut of the crystal than the one that breaks the fewest bonds, on which it ended higher or left its phase. Like films may lie on either cut, and a difference between them can be mainly due to that. The bare film that its change counts from lies on another cut of the crystal, so that change includes rearranging the film from one cut to the other.", "r²SCAN+rVV10": 111.0, "r²SCAN": 80.0, "PBEsol": 81.3, "LDA": 83.4, "one-shot HSE06": 82.0}, {"member": "Ga2O3", "note": "It lies on another cut of the crystal than the one that breaks the fewest bonds, on which it ended higher or left its phase. Like films may lie on either cut, and a difference between them can be mainly due to that. The bare film that its change counts from lies on another cut of the crystal, so that change includes rearranging the film from one cut to the other.", "r²SCAN+rVV10": 105.2, "r²SCAN": 92.7, "PBEsol": 85.5, "LDA": 71.1, "one-shot HSE06": 117.6}], "agreement": {"margin": 3.0, "all methods": {"on_each_member's_sign": {"agree": 2, "disagree": 0}, "on_each_pair's_order": {"agree": 0, "disagree": 1}}, "r²SCAN against r²SCAN+rVV10": {"on_each_member's_sign": {"agree": 2, "disagree": 0}, "on_each_pair's_order": {"agree": 0, "disagree": 1}, "mean_difference": -21.8, "mean_absolute_difference_as_percent_of_the_mean_size": 20.1, "mean_absolute_difference_in_changes_between_members_as_percent_of_their_mean_size": 319.0}, "PBEsol against r²SCAN+rVV10": {"on_each_member's_sign": {"agree": 2, "disagree": 0}, "on_each_pair's_order": {"agree": 0, "disagree": 1}, "mean_difference": -24.7, "mean_absolute_difference_as_percent_of_the_mean_size": 22.8, "mean_absolute_difference_in_changes_between_members_as_percent_of_their_mean_size": 172.4}, "LDA against r²SCAN+rVV10": {"on_each_member's_sign": {"agree": 2, "disagree": 0}, "on_each_pair's_order": {"agree": 1, "disagree": 0}, "mean_difference": -30.9, "mean_absolute_difference_as_percent_of_the_mean_size": 28.5, "mean_absolute_difference_in_changes_between_members_as_percent_of_their_mean_size": 112.1}, "one-shot HSE06 against r²SCAN+rVV10": {"on_each_member's_sign": {"agree": 2, "disagree": 0}, "on_each_pair's_order": {"agree": 0, "disagree": 1}, "mean_difference": -8.3, "mean_absolute_difference_as_percent_of_the_mean_size": 19.1, "mean_absolute_difference_in_changes_between_members_as_percent_of_their_mean_size": 713.8}}}, {"quantity": "the film's gap, in eV", "methods_and_checks": ["Single points, in VASP unless another code is named, on r²SCAN+rVV10 structures that the learned potential PET-MAD searched, at 0 K with static nuclei. One-shot HSE06 is HSE06's energy and levels on r²SCAN+rVV10's orbitals, without self-consistency. The crystals' ionisation energies in HSE06, one-shot or self-consistent, against 9 from photoemission on oxides and GaN: 7% off on average (our mark is 10%), and 3 are too large in size; the changes between them are 71% off (mark 50%), and 24 of 27 go the right way. This missed our marks. A search with twice the effort, from another seed, found a lower form, by over 0.02 J/m², in 3 of 34 films with an ending or moved ions that keep their phase. The largest gain was 0.09 J/m², or 8% of their mean surface energy. The records give the forms so found, but a film with no such start may have missed as much. With hydrogen on the faces, the levels depend on which of several nearly tied arrangements is lowest. In 33 of our first 94 watered films with several forms, those within 0.1 eV of each other differed by over 0.5 eV in the vacuum's step, and by up to 1.9 eV, or 30% of an ionisation energy. One-shot gaps are wider than self-consistent ones by 10% in TiO2, 32% in CeO2, and within 5% of them in our other compounds that had both."], "members": [{"member": "Al2O3", "note": "It lies on another cut of the crystal than the one that breaks the fewest bonds, on which it ended higher or left its phase. Like films may lie on either cut, and a difference between them can be mainly due to that. The bare film that its change counts from lies on another cut of the crystal, so that change includes rearranging the film from one cut to the other.", "r²SCAN+rVV10": 5.06, "one-shot HSE06": 6.03}, {"member": "Ga2O3", "note": "It lies on another cut of the crystal than the one that breaks the fewest bonds, on which it ended higher or left its phase. Like films may lie on either cut, and a difference between them can be mainly due to that. The bare film that its change counts from lies on another cut of the crystal, so that change includes rearranging the film from one cut to the other.", "r²SCAN+rVV10": 3.03, "one-shot HSE06": 4.25}], "agreement": {"margin": 0.05, "one-shot HSE06 against r²SCAN+rVV10": {"on_each_member's_sign": {"agree": 2, "disagree": 0}, "on_each_pair's_order": {"agree": 1, "disagree": 0}, "mean_difference": 1.1, "mean_absolute_difference_as_percent_of_the_mean_size": 27.1, "mean_absolute_difference_in_changes_between_members_as_percent_of_their_mean_size": 12.3}}}, {"quantity": "the crystal's ionisation energy through the film's faces, as their mean, in eV", "methods_and_checks": ["Single points, in VASP unless another code is named, on r²SCAN+rVV10 structures that the learned potential PET-MAD searched, at 0 K with static nuclei. One-shot HSE06 is HSE06's energy and levels on r²SCAN+rVV10's orbitals, without self-consistency. The crystals' ionisation energies in HSE06, one-shot or self-consistent, against 9 from photoemission on oxides and GaN: 7% off on average (our mark is 10%), and 3 are too large in size; the changes between them are 71% off (mark 50%), and 24 of 27 go the right way. This missed our marks. A search with twice the effort, from another seed, found a lower form, by over 0.02 J/m², in 3 of 34 films with an ending or moved ions that keep their phase. The largest gain was 0.09 J/m², or 8% of their mean surface energy. The records give the forms so found, but a film with no such start may have missed as much. With hydrogen on the faces, the levels depend on which of several nearly tied arrangements is lowest. In 33 of our first 94 watered films with several forms, those within 0.1 eV of each other differed by over 0.5 eV in the vacuum's step, and by up to 1.9 eV, or 30% of an ionisation energy. One-shot gaps are wider than self-consistent ones by 10% in TiO2, 32% in CeO2, and within 5% of them in our other compounds that had both."], "members": [{"member": "Al2O3", "note": "It lies on another cut of the crystal than the one that breaks the fewest bonds, on which it ended higher or left its phase. Like films may lie on either cut, and a difference between them can be mainly due to that. The bare film that its change counts from lies on another cut of the crystal, so that change includes rearranging the film from one cut to the other.", "r²SCAN+rVV10": 7.14, "one-shot HSE06": 7.95}, {"member": "Ga2O3", "note": "It lies on another cut of the crystal than the one that breaks the fewest bonds, on which it ended higher or left its phase. Like films may lie on either cut, and a difference between them can be mainly due to that. The bare film that its change counts from lies on another cut of the crystal, so that change includes rearranging the film from one cut to the other.", "r²SCAN+rVV10": 7.93, "one-shot HSE06": 8.7}], "agreement": {"margin": 0.05, "one-shot HSE06 against r²SCAN+rVV10": {"on_each_member's_sign": {"agree": 2, "disagree": 0}, "on_each_pair's_order": {"agree": 1, "disagree": 0}, "mean_difference": 0.79, "mean_absolute_difference_as_percent_of_the_mean_size": 10.5, "mean_absolute_difference_in_changes_between_members_as_percent_of_their_mean_size": 5.1}}}, {"quantity": "the energy of the change from the bare film, against free HF at 0 K, in eV for each (HF taken up)", "methods_and_checks": ["Single points, in VASP unless another code is named, on r²SCAN+rVV10 structures that the learned potential PET-MAD searched, at 0 K with static nuclei. One-shot HSE06 is HSE06's energy and levels on r²SCAN+rVV10's orbitals, without self-consistency. It hasn't been checked against measurements. A search with twice the effort, from another seed, found a lower form, by over 0.02 J/m², in 3 of 34 films with an ending or moved ions that keep their phase. The largest gain was 0.09 J/m², or 8% of their mean surface energy. The records give the forms so found, but a film with no such start may have missed as much."], "members": [{"member": "Al2O3", "note": "It lies on another cut of the crystal than the one that breaks the fewest bonds, on which it ended higher or left its phase. Like films may lie on either cut, and a difference between them can be mainly due to that. The bare film that its change counts from lies on another cut of the crystal, so that change includes rearranging the film from one cut to the other.", "r²SCAN+rVV10": -2.431, "r²SCAN": -2.324, "PBEsol": -2.133, "LDA": -2.419, "one-shot HSE06": -2.077}, {"member": "Ga2O3", "note": "It lies on another cut of the crystal than the one that breaks the fewest bonds, on which it ended higher or left its phase. Like films may lie on either cut, and a difference between them can be mainly due to that. The bare film that its change counts from lies on another cut of the crystal, so that change includes rearranging the film from one cut to the other.", "r²SCAN+rVV10": -2.104, "r²SCAN": -2.034, "PBEsol": -1.824, "LDA": -2.034, "one-shot HSE06": -1.95}], "agreement": {"margin": 0.03, "all methods": {"on_each_member's_sign": {"agree": 2, "disagree": 0}, "on_each_pair's_order": {"agree": 1, "disagree": 0}}, "r²SCAN against r²SCAN+rVV10": {"on_each_member's_sign": {"agree": 2, "disagree": 0}, "on_each_pair's_order": {"agree": 1, "disagree": 0}, "mean_difference": 0.0885, "mean_absolute_difference_as_percent_of_the_mean_size": 3.9, "mean_absolute_difference_in_changes_between_members_as_percent_of_their_mean_size": 11.3}, "PBEsol against r²SCAN+rVV10": {"on_each_member's_sign": {"agree": 2, "disagree": 0}, "on_each_pair's_order": {"agree": 1, "disagree": 0}, "mean_difference": 0.289, "mean_absolute_difference_as_percent_of_the_mean_size": 12.7, "mean_absolute_difference_in_changes_between_members_as_percent_of_their_mean_size": 5.5}, "LDA against r²SCAN+rVV10": {"on_each_member's_sign": {"agree": 2, "disagree": 0}, "on_each_pair's_order": {"agree": 1, "disagree": 0}, "mean_difference": 0.041, "mean_absolute_difference_as_percent_of_the_mean_size": 1.8, "mean_absolute_difference_in_changes_between_members_as_percent_of_their_mean_size": 17.7}, "one-shot HSE06 against r²SCAN+rVV10": {"on_each_member's_sign": {"agree": 2, "disagree": 0}, "on_each_pair's_order": {"agree": 1, "disagree": 0}, "mean_difference": 0.254, "mean_absolute_difference_as_percent_of_the_mean_size": 11.2, "mean_absolute_difference_in_changes_between_members_as_percent_of_their_mean_size": 61.2}}}, {"quantity": "the mean surface stress, in N/m", "methods_and_checks": ["Single points, in VASP unless another code is named, on r²SCAN+rVV10 structures that the learned potential PET-MAD searched, at 0 K with static nuclei. One-shot HSE06 is HSE06's energy and levels on r²SCAN+rVV10's orbitals, without self-consistency. It hasn't been checked against measurements. A search with twice the effort, from another seed, found a lower form, by over 0.02 J/m², in 3 of 34 films with an ending or moved ions that keep their phase. The largest gain was 0.09 J/m², or 8% of their mean surface energy. The records give the forms so found, but a film with no such start may have missed as much."], "members": [{"member": "Al2O3", "note": "It lies on another cut of the crystal than the one that breaks the fewest bonds, on which it ended higher or left its phase. Like films may lie on either cut, and a difference between them can be mainly due to that. The bare film that its change counts from lies on another cut of the crystal, so that change includes rearranging the film from one cut to the other.", "r²SCAN+rVV10": 3.72}, {"member": "Ga2O3", "note": "It lies on another cut of the crystal than the one that breaks the fewest bonds, on which it ended higher or left its phase. Like films may lie on either cut, and a difference between them can be mainly due to that. The bare film that its change counts from lies on another cut of the crystal, so that change includes rearranging the film from one cut to the other.", "r²SCAN+rVV10": 1.57}]}]}